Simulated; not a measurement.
{"material": "amorphous La₂O₃", "defect": "interstitial Al", "method": "These results are calculated by density functional theory, in the hybrid HSE06 unless a key names another functional. The film is modelled by 6 periodic cells, with no surface, which were chosen from 9 for a low energy and a wide gap. First the learned potential PET-MAD-S 1.6 quenched them from the melt at about 400 K/ps, with springs to keep hot anions from pairing. r²SCAN then aged each by keeping whichever of over 100 local disturbances lowered it, and r²SCAN+rVV10 relaxed it to zero stress. Plain r²SCAN then relaxed its atoms once more. Each site is a random hollow of a cell. The film only relaxes about the defect, and isn't melted or annealed with it, so an impurity that was there during growth may be bonded otherwise. The search can move the defect by a bond or more, and to another place at each charge. Our plane-wave PAW DFT code relaxed each charge at fixed volume and spin, first in r²SCAN (500 eV) from distorted starts and from the neighbouring charges' structures, and then in HSE06 (450 eV) from the best of those, at Γ. Spin–orbit coupling and zero-point motion are left out. Charged cells have Kumagai and Oba's correction, and vertical levels that of Gake et al., both in our own code, with the film's dielectric constants from perturbation theory in r²SCAN, at Γ in one to three of its cells.", "known_error": "In our tests, mostly on vacancies, H and main-group guests in oxides and nitrides, a site's thermodynamic level in HSE06 moved by 0.05 eV in VASP at the same structures (root mean square), by 0.2 in a cell four times as large, and by 0.2 with 60% more starts, which moved a mean of six sites by 0.1. Most hardly moved, and a few by 1 eV or more. Those starts moved HSE06's vertical levels by 0.4 eV, and formation energies in both HSE06 and r²SCAN by 0.2, apart from two sites in Si₃N₄. Where we compared them, HSE06's gaps of such cells lay from about 1.5 eV under measured ones (SiO₂ and AlN) to about 1 over (Nb₂O₅), so whether a level near an edge is in a real film's gap isn't settled.", "check_against_measurements": "In HSE06, eleven vertical levels in amorphous oxides were 0.9 eV from measured absorption, photoemission and detrapping energies (root mean square), which misses our bar of 0.6, though an absorption also has the attraction that these leave out. The error in a change was 1.2 eV, against 2.1 for predicting none. HSE06's thermodynamic levels in two silicate glasses failed against redox potentials in melts: under 80% of pairs were in order, and changes were worse than predicting none. A melt compensates each charge and these cells don't, and the errors follow the defect's charge, by about 1 eV for each unit.", "warnings": [], "definitions": "A level is the Fermi level at which two relaxed charges are equal in energy, whatever barrier lies between them. A vertical level keeps the atoms of its first charge, and has no attraction between electron and hole. Each method's edges are its own highest filled and lowest empty levels of the same cell with nothing added. They can be tail states, and they and the film's own traps can lie on the miscoordinated atoms that a fast quench leaves. U is the level at which a charge gains an electron less that at which it loses one. It is given only at sites where every carrier is on or beside the defect, and the spin on the Al changes in both steps with no bond between anions made or broken, so its mean needn't be the difference of the mean levels. A carrier counts as spread if under about half of it lies in a sphere of 15 atoms' volume. So small a cell can't hold a shallow, hydrogen-like state. A state with no unpaired electron is spin-restricted. Each method has its own state of each charge, which is the lowest that it found, except that one with a spread carrier has to be 0.7 eV lower to count, and one with a carrier trapped elsewhere 0.5 eV. Charges that weren't tried can be lower, as the film itself can trap further carriers. A bond is any contact within 0.45 Å of the covalent radii's sum that no third atom bridges at over 80°. Formation energies have the Fermi level at the method's own valence edge, and exchange atoms with fcc Al. They leave out what the glass itself gained, where undoing the defect shows a gain. If the Al held all the change, its formal valence would be the charge. An atom's spin or share is that in its Voronoi cell.", "charges_tried": ["+3", "+2", "+1"], "site": "6 of 6", "place_angstrom": [6.06, 11.93, 10.88], "the_host_cells_atoms_by_number_of_bonds_in_r2scan": {"La": {"5": 3, "6": 23, "7": 14, "8": 2}, "O": {"3": 3, "4": 44, "5": 16}}, "structure_before_relaxing_made_from_the_r2scan_host": {"lattice_angstrom": [[11.763, 0.133, 0.508], [0.148, 12.619, -0.641], [0.507, -0.644, 12.442]], "positions_angstrom": {"La1": [4.9, 6.65, 0.11], "La2": [3.25, 6.05, 3.95], "La3": [11.26, 0.66, 9.32], "La4": [10.27, 8.8, 2.62], "La5": [2.39, 3.33, 6.77], "La6": [8.41, 4.09, 10.87], "La7": [2.24, -0.14, 11.68], "La8": [8.56, 5.63, 2.0], "La9": [11.44, 1.19, 5.77], "La10": [11.15, 10.33, 11.17], "La11": [7.39, 9.09, 0.15], "La12": [10.57, 4.49, 8.13], "La13": [5.77, 4.69, 7.75], "La14": [5.37, 11.52, 13.13], "La15": [9.02, 0.75, 11.76], "La16": [5.88, 3.0, 1.33], "La17": [10.83, 2.67, 1.48], "La18": [8.22, 11.24, 5.18], "La19": [4.63, 0.29, 8.05], "La20": [3.09, 0.0, 4.68], "La21": [10.42, 10.08, 7.62], "La22": [5.29, 2.91, 4.64], "La23": [7.67, 7.21, 9.2], "La24": [2.41, 2.78, 2.23], "La25": [2.46, 9.59, 0.31], "La26": [1.73, 9.49, 4.25], "La27": [8.2, 12.56, 1.99], "La28": [4.46, 2.84, 10.71], "La29": [0.79, 7.15, 7.1], "La30": [11.17, 6.83, 11.3], "La31": [8.42, 7.64, 5.76], "La32": [1.03, 3.37, 10.28], "La33": [7.15, 10.84, 9.11], "La34": [8.69, 2.94, 4.54], "La35": [11.38, 5.59, 4.7], "La36": [5.13, 8.79, 6.54], "La37": [3.19, 6.36, 9.71], "La38": [1.31, 6.09, 0.81], "La39": [11.7, 11.97, 2.15], "La40": [7.97, 1.79, 7.76], "La41": [2.54, 10.24, 7.99], "La42": [5.28, 9.07, 2.79], "O43": [1.47, 4.91, 2.9], "O44": [10.33, 1.34, 3.71], "O45": [7.55, 0.8, 4.77], "O46": [3.27, 7.17, 1.8], "O47": [4.41, 1.22, 3.04], "O48": [1.11, 7.24, 4.57], "O49": [9.79, 9.48, 5.41], "O50": [9.73, 9.42, 0.28], "O51": [0.74, 4.85, 6.16], "O52": [6.69, 0.79, 0.65], "O53": [1.86, 7.25, 11.5], "O54": [3.02, 7.94, 7.86], "O55": [6.02, 2.31, 9.01], "O56": [9.95, 2.95, 6.5], "O57": [3.56, 10.74, 2.41], "O58": [0.97, 1.09, 1.41], "O59": [6.95, 3.37, 6.25], "O60": [11.13, 8.57, 9.47], "O61": [6.77, 7.31, 1.73], "O62": [8.06, 9.31, 7.71], "O63": [3.36, 11.28, 6.01], "O64": [6.32, 3.8, 12.03], "O65": [1.75, 2.03, 4.67], "O66": [10.68, 6.77, 1.2], "O67": [4.11, 1.57, 6.24], "O68": [8.5, 3.43, 0.53], "O69": [10.13, 4.22, 3.13], "O70": [8.18, 4.81, 8.68], "O71": [12.67, 11.51, 9.62], "O72": [6.72, 9.39, 4.86], "O73": [3.74, 2.07, 0.28], "O74": [3.93, 10.87, 11.56], "O75": [0.88, 9.51, 6.49], "O76": [3.46, 4.86, 11.63], "O77": [0.66, 9.4, 2.09], "O78": [10.22, 12.44, 6.68], "O79": [3.91, 8.33, 4.59], "O80": [7.13, 3.88, 3.13], "O81": [4.99, 10.53, 8.24], "O82": [4.28, 4.15, 2.76], "O83": [9.38, 6.87, 3.82], "O84": [7.45, 9.13, 10.51], "O85": [1.0, 11.84, 3.81], "O86": [10.2, 6.61, 6.96], "O87": [9.74, 0.25, 0.97], "O88": [6.65, 10.83, 1.75], "O89": [8.63, 6.46, 11.32], "O90": [9.62, 11.54, 9.63], "O91": [4.85, 8.98, 0.29], "O92": [0.86, 3.81, 0.19], "O93": [3.5, 4.12, 8.79], "O94": [6.42, 6.92, 7.04], "O95": [0.72, 11.12, -0.45], "O96": [9.54, 11.03, 2.99], "O97": [9.22, 2.01, 9.71], "O98": [11.63, 1.48, 11.48], "O99": [3.16, 1.04, 9.76], "O100": [0.98, 5.73, 9.03], "O101": [10.74, 4.51, 10.67], "O102": [6.94, -0.33, 7.74], "O103": [5.66, 6.17, 9.94], "O104": [4.16, 4.63, 5.79], "O105": [12.28, 2.61, 8.56], "Al106": [6.06, 11.93, 10.88]}}, "gap_in_hse06_ev": 4.62, "gap_in_r2scan_ev": 3.64, "levels": [{"charges": "+3/+2", "above_valence_edge_in_hse06_ev": 3.36, "below_conduction_edge_in_hse06_ev": 1.26, "above_valence_edge_in_r2scan_ev": 2.57, "notes_on_hse06": ["Here a carrier lies mainly on the film's atoms beyond the defect's first neighbours at charge +2, in a trap that the film has anyway or that the defect made."]}, {"charges": "+2/+1", "above_valence_edge_in_hse06_ev": 3.8, "below_conduction_edge_in_hse06_ev": 0.82, "above_valence_edge_in_r2scan_ev": 3.11, "notes_on_hse06": ["Here a carrier lies mainly on the film's atoms beyond the defect's first neighbours at charge +2, in a trap that the film has anyway or that the defect made."]}], "vertical_levels": [{"from_charge": "+1", "to_charge": "+2", "above_valence_edge_in_hse06_ev": 1.76, "below_conduction_edge_in_hse06_ev": 2.87}], "states_in_hse06": [{"charge": "+3", "unpaired_electrons": 0, "lowest_of_the_charges_tried_at_fermi_levels": "below 3.36 eV", "formation_energy_in_r2scan_ev": -8.75, "correction_included_in_hse06_ev": 0.78, "bonds_of_the_added_Al": "O at 1.76, O at 1.76, O at 1.79, O at 1.82 Å", "unpaired_electrons_tried_in_either_method": [0], "starts": {"HSE06": 1, "r²SCAN": 12}, "largest_force_ev_per_angstrom": 0.028, "relaxed_positions_of_atoms_that_moved_over_0.15_angstrom": {"La2": [3.3, 5.62, 4.1], "La3": [11.22, 0.86, 9.36], "La4": [10.48, 8.71, 2.75], "La7": [2.05, 0.01, 11.56], "La8": [8.57, 5.85, 1.92], "La9": [11.13, 1.17, 5.52], "La10": [11.05, 10.42, 10.94], "La13": [5.83, 4.51, 7.67], "La14": [5.32, 11.03, 13.94], "La15": [8.46, 0.56, 11.53], "La16": [6.03, 3.1, 1.56], "La17": [10.65, 2.7, 1.29], "La18": [7.86, 10.83, 4.68], "La19": [4.77, 0.37, 8.4], "La20": [2.67, -0.09, 5.01], "La21": [10.5, 10.27, 7.29], "La22": [5.11, 2.42, 4.8], "La23": [7.57, 7.14, 9.33], "La24": [2.33, 2.62, 2.21], "La25": [2.4, 9.65, -0.05], "La26": [1.75, 9.28, 3.92], "La27": [8.3, 12.63, 1.81], "La28": [4.62, 3.0, 10.74], "La31": [8.44, 7.5, 5.87], "La32": [1.11, 3.48, 10.37], "La33": [7.22, 10.64, 8.81], "La34": [8.49, 3.2, 4.35], "La36": [4.92, 8.42, 6.6], "La38": [1.39, 6.09, 0.97], "La39": [11.65, 11.89, 1.96], "La40": [8.04, 1.64, 7.73], "La41": [2.23, 10.01, 8.16], "La42": [5.21, 8.62, 2.96], "O43": [1.56, 4.71, 2.89], "O44": [9.9, 1.33, 3.49], "O45": [6.93, 1.65, 3.49], "O46": [3.53, 6.94, 1.94], "O47": [3.76, 0.86, 3.33], "O48": [0.49, 7.41, 3.42], "O49": [9.61, 9.47, 5.27], "O50": [9.74, 9.5, 0.06], "O51": [1.44, 5.26, 5.74], "O52": [6.22, 0.53, 0.77], "O55": [6.09, 2.43, 8.9], "O57": [3.68, 10.54, 3.25], "O58": [0.74, 1.1, 1.34], "O59": [6.93, 3.03, 6.19], "O60": [11.62, 8.92, 9.19], "O61": [6.79, 7.47, 1.6], "O62": [8.42, 8.99, 7.78], "O63": [4.51, 10.56, 7.71], "O64": [6.41, 3.94, 12.18], "O65": [1.46, 1.96, 4.9], "O66": [10.78, 6.92, 1.17], "O67": [3.82, 1.31, 6.53], "O68": [8.33, 3.12, 0.45], "O69": [10.11, 4.27, 2.99], "O71": [12.67, 11.74, 9.52], "O72": [6.62, 8.97, 4.97], "O73": [4.01, 2.14, 0.21], "O74": [4.25, 11.36, 11.76], "O75": [1.09, 9.63, 6.21], "O77": [0.91, 9.62, 1.69], "O78": [10.39, 12.59, 6.69], "O79": [3.68, 7.93, 4.75], "O80": [7.15, 4.51, 3.05], "O81": [6.33, 12.62, 9.92], "O82": [4.26, 3.7, 3.01], "O85": [0.79, 11.74, 3.66], "O86": [10.43, 6.34, 6.75], "O87": [9.5, 0.22, 0.57], "O88": [6.77, 10.76, 2.41], "O90": [9.46, 11.51, 9.38], "O91": [4.74, 9.34, 0.65], "O94": [6.44, 6.78, 7.13], "O95": [0.83, 11.17, -0.79], "O98": [11.91, 1.58, 11.46], "O99": [3.27, 1.19, 9.95], "O100": [0.83, 5.74, 8.87], "O101": [10.75, 4.56, 10.91], "O102": [7.01, -0.45, 7.33], "O103": [5.53, 6.28, 10.07], "O104": [4.29, 4.34, 5.88], "O105": [12.21, 2.82, 8.66], "Al106": [5.45, 12.61, 11.44]}}, {"charge": "+2", "unpaired_electrons": 1, "carriers": "some trapped elsewhere in the film", "lowest_of_the_charges_tried_at_fermi_levels": "above 3.36 eV and below 3.80 eV", "formation_energy_in_r2scan_ev": -6.18, "correction_included_in_hse06_ev": 0.53, "bonds_of_the_added_Al": "O at 1.75, O at 1.76, O at 1.78, O at 1.82 Å", "shortest_new_or_shortened_unbridged_contacts_between_the_films_cations": ["La20–La41 at 4.36 Å"], "atoms_with_most_spin": [{"atom": "La41", "spin": 0.28, "from_the_added_atom_angstrom": 5.3, "bonds": "O at 2.23, O at 2.33, O at 2.33, O at 2.42, La at 4.36 Å"}, {"atom": "La20", "spin": 0.22, "from_the_added_atom_angstrom": 5.8, "bonds": "O at 2.26, O at 2.30, O at 2.37, O at 2.39, O at 2.47, La at 4.36 Å"}], "unpaired_electrons_tried_in_either_method": [1], "starts": {"HSE06": 2, "r²SCAN": 24}, "largest_force_ev_per_angstrom": 0.026, "relaxed_positions_of_atoms_that_moved_over_0.15_angstrom": {"La2": [3.27, 5.7, 4.09], "La4": [10.48, 8.73, 2.69], "La6": [8.52, 4.03, 10.98], "La7": [2.08, -0.02, 11.57], "La8": [8.58, 5.85, 1.92], "La9": [11.17, 1.14, 5.58], "La10": [11.09, 10.36, 10.99], "La13": [5.84, 4.51, 7.68], "La14": [5.36, 11.07, 13.92], "La15": [8.53, 0.52, 11.52], "La16": [6.06, 3.1, 1.55], "La17": [10.68, 2.71, 1.29], "La18": [7.85, 10.84, 4.72], "La19": [4.76, 0.4, 8.32], "La20": [2.73, -0.01, 4.98], "La21": [10.37, 10.23, 7.39], "La22": [5.17, 2.54, 4.75], "La23": [7.63, 7.14, 9.34], "La25": [2.41, 9.65, 0.03], "La26": [1.69, 9.34, 3.99], "La27": [8.33, 12.62, 1.82], "La28": [4.63, 3.0, 10.73], "La31": [8.43, 7.49, 5.84], "La32": [1.13, 3.47, 10.33], "La33": [7.05, 10.62, 8.87], "La34": [8.55, 3.19, 4.36], "La36": [4.96, 8.39, 6.62], "La38": [1.38, 6.11, 0.95], "La39": [11.68, 11.94, 1.99], "La40": [8.06, 1.62, 7.73], "La41": [2.39, 10.18, 7.92], "La42": [5.17, 8.67, 2.95], "O43": [1.55, 4.74, 2.89], "O44": [9.97, 1.34, 3.52], "O45": [7.0, 1.65, 3.5], "O46": [3.52, 6.99, 1.92], "O47": [3.87, 0.95, 3.28], "O48": [0.5, 7.44, 3.41], "O49": [9.55, 9.48, 5.32], "O51": [1.41, 5.3, 5.76], "O52": [6.25, 0.55, 0.76], "O55": [6.08, 2.43, 8.89], "O57": [3.62, 10.58, 3.15], "O58": [0.79, 1.14, 1.33], "O59": [6.96, 3.07, 6.19], "O60": [11.24, 8.63, 9.37], "O61": [6.77, 7.46, 1.62], "O62": [8.28, 9.0, 7.77], "O63": [4.79, 10.47, 7.92], "O64": [6.42, 3.94, 12.18], "O65": [1.48, 2.0, 4.87], "O66": [10.78, 6.9, 1.17], "O67": [3.92, 1.45, 6.45], "O68": [8.36, 3.12, 0.45], "O69": [10.13, 4.29, 2.98], "O72": [6.59, 8.96, 4.95], "O73": [4.03, 2.17, 0.21], "O74": [4.3, 11.4, 11.75], "O75": [0.88, 9.44, 6.3], "O77": [0.88, 9.64, 1.74], "O78": [10.33, 12.58, 6.72], "O79": [3.66, 8.0, 4.77], "O80": [7.17, 4.49, 3.06], "O81": [6.37, 12.68, 9.92], "O82": [4.27, 3.81, 2.96], "O85": [0.83, 11.76, 3.71], "O86": [10.38, 6.33, 6.76], "O87": [9.55, 0.2, 0.61], "O88": [6.78, 10.77, 2.41], "O90": [9.55, 11.49, 9.44], "O91": [4.78, 9.36, 0.62], "O94": [6.46, 6.76, 7.12], "O95": [0.84, 11.19, -0.68], "O98": [11.94, 1.54, 11.44], "O99": [3.29, 1.18, 9.94], "O101": [10.76, 4.53, 10.84], "O102": [6.98, -0.42, 7.32], "O103": [5.58, 6.28, 10.06], "O104": [4.3, 4.44, 5.86], "O105": [12.22, 2.79, 8.63], "Al106": [5.48, 12.66, 11.43]}}, {"charge": "+1", "unpaired_electrons": 0, "carriers": "on or beside the defect", "lowest_of_the_charges_tried_at_fermi_levels": "above 3.80 eV", "formation_energy_in_r2scan_ev": -3.07, "correction_included_in_hse06_ev": 0.14, "bonds_of_the_added_Al": "O at 1.81, O at 1.86, O at 1.87, La at 3.46 Å", "other_minima": [{"uncorrected_energy_over_this_in_hse06_ev": -0.2, "unpaired_electrons": 0, "carriers": "some trapped elsewhere in the film"}], "unpaired_electrons_tried_in_either_method": [0, 2], "starts": {"HSE06": 2, "r²SCAN": 35}, "largest_force_ev_per_angstrom": 0.026, "relaxed_positions_of_atoms_that_moved_over_0.15_angstrom": {"La2": [3.28, 5.79, 4.06], "La3": [11.17, 0.83, 9.39], "La4": [10.47, 8.71, 2.7], "La7": [1.93, -0.11, 11.57], "La9": [11.31, 1.1, 5.66], "La10": [11.06, 10.33, 11.02], "La11": [7.46, 9.14, 0.29], "La14": [5.51, 11.28, 13.59], "La15": [8.56, 0.55, 11.71], "La17": [10.72, 2.73, 1.34], "La18": [7.86, 11.02, 4.8], "La19": [4.75, 0.18, 8.03], "La20": [2.94, 0.01, 4.81], "La21": [10.4, 10.23, 7.44], "La22": [5.37, 2.68, 4.68], "La23": [7.64, 7.16, 9.36], "La25": [2.49, 9.69, 0.16], "La26": [1.7, 9.42, 4.01], "La27": [8.42, 12.63, 2.03], "La28": [4.64, 3.02, 10.64], "La32": [1.1, 3.53, 10.3], "La33": [7.14, 10.62, 8.99], "La36": [4.97, 8.5, 6.61], "La42": [5.18, 8.83, 2.89], "O44": [10.2, 1.35, 3.55], "O45": [7.45, 0.96, 4.66], "O46": [3.45, 7.08, 1.88], "O47": [4.19, 1.09, 3.14], "O48": [0.47, 7.5, 3.51], "O49": [9.53, 9.56, 5.39], "O51": [1.42, 5.32, 5.78], "O52": [6.65, 0.77, 1.17], "O53": [2.04, 7.27, 11.53], "O55": [6.09, 2.47, 8.85], "O57": [3.59, 10.65, 2.7], "O62": [8.31, 9.0, 7.85], "O63": [3.28, 11.47, 6.19], "O65": [1.59, 2.01, 4.78], "O68": [8.43, 3.26, 0.44], "O70": [8.3, 4.88, 8.75], "O71": [12.62, 11.61, 9.51], "O72": [6.57, 9.12, 4.95], "O73": [3.95, 2.12, 0.16], "O74": [4.17, 11.35, 11.61], "O75": [0.84, 9.42, 6.33], "O77": [0.83, 9.62, 1.79], "O78": [10.37, 12.53, 6.75], "O79": [3.68, 8.13, 4.69], "O81": [4.98, 10.33, 8.13], "O82": [4.28, 3.94, 2.88], "O86": [10.38, 6.37, 6.76], "O87": [9.65, 0.26, 0.72], "O88": [6.78, 10.75, 2.26], "O91": [4.88, 9.22, 0.45], "O95": [0.8, 11.14, -0.67], "O96": [9.72, 10.98, 2.94], "O98": [11.96, 1.58, 11.44], "O99": [3.73, 0.67, 10.13], "O102": [6.98, -0.48, 7.52], "O104": [4.33, 4.49, 5.82], "O105": [12.3, 2.75, 8.61], "Al106": [5.06, 12.71, 10.81]}}]}